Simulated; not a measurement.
{"formula": "CeIrSi3", "space_group": "I4mm", "property": "a calculation that gave no result", "of": {"calculation": "magnetocrystalline anisotropy", "settings": {"functional": "r2SCAN", "self-consistent": false}}, "method": {"name": "magnetocrystalline anisotropy, for the crystal as relaxed in r²SCAN", "program": "dft"}, "notes": ["The remaining notes are on the crystal's structure and ground state.", "r²SCAN leaves the 4f electron of trivalent Ce at the Fermi level, which can make an insulator a metal. A partly filled 4f shell has several states in r²SCAN, and a calculation can end in one that is up to 0.1 eV per atom above the lowest.", "r²SCAN can give a metal moments that are too large, or that the real one lacks, and can choose the wrong order."], "structure": {"cell": {"a": 4.238, "c": 9.822}, "sites": [["Ce", "2a", 0, 0, 0], ["Ir", "2a", 0, 0, 0.3423], ["Si", "2a", 0, 0, 0.5828], ["Si", "4b", 0, 0.5, 0.2335]], "relaxed_in": "r²SCAN", "starting_structure": "a calculated one from the Materials Project"}, "ground_state": {"method": "r²SCAN", "program": "dft", "energy_above_hull_meV_per_atom": 0, "magnetic_order": "antiferromagnetic"}, "notes_on_the_results": {"notes": ["The anisotropy is not settled, since the spins' response to spin–orbit coupling could not be solved."]}, "run_times": {"this_calculation": ["r²SCAN single point with force-theorem magnetic anisotropy, stopped by an error (10 atoms, 240 k-points, spin-polarised): 54 s on 16 vCPUs (AMD EPYC)."]}}